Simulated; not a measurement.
{"formula": "Ca3Pd2Zn", "space_group": "Pnma", "property": "electric field gradients and quadrupole couplings", "method": {"name": "r²SCAN", "program": "our DFT code", "known_error": "In our tests on 74 crystals, 83 quadrupole couplings of various elements lay typically 10% from the measured ones, and within 25% four times in five, though small ones can be far off."}, "notes": ["The gradients are for atoms at rest. Vzz is the tensor's principal value of largest size. A coupling is the size of eQVzz/h, for the isotope's tabulated quadrupole moment Q (Stone, IAEA, INDC(NDS)-0833, 2021). A site's number counts its element's sites in the structure's order."], "caution": "Some of these results are doubtful; see the notes after them.", "values": {"sites": {"Ca1": {"Vzz_1e21_V_per_m2": 0.96, "asymmetry": 0.63, "isotope": "43Ca", "quadrupole_coupling_size_MHz": 0.942, "highest_NQR_line_MHz": 0.193}, "Ca2": {"Vzz_1e21_V_per_m2": -1.24, "asymmetry": 0.7, "isotope": "43Ca", "quadrupole_coupling_size_MHz": 1.22, "highest_NQR_line_MHz": 0.249}, "Ca3": {"Vzz_1e21_V_per_m2": 1.87, "asymmetry": 0.32, "isotope": "43Ca", "quadrupole_coupling_size_MHz": 1.85, "highest_NQR_line_MHz": 0.392}, "Pd1": {"Vzz_1e21_V_per_m2": 3.31, "asymmetry": 0.79, "isotope": "105Pd", "quadrupole_coupling_size_MHz": 52.9, "highest_NQR_line_MHz": 14.5}, "Pd2": {"Vzz_1e21_V_per_m2": -4.21, "asymmetry": 0.49, "isotope": "105Pd", "quadrupole_coupling_size_MHz": 67.2, "highest_NQR_line_MHz": 19.4}, "Zn": {"Vzz_1e21_V_per_m2": 7.2, "asymmetry": 0.04, "Vzz_axis": "at 89° to its shortest bond (to Pd)", "isotope": "67Zn", "quadrupole_coupling_size_MHz": 21.2, "highest_NQR_line_MHz": 6.37}}}, "structure": {"cell": {"a": 11.714, "b": 4.287, "c": 11.693}, "sites": [["Ca", "4c", 0.0546, 0.25, 0.1205], ["Ca", "4c", 0.2009, 0.25, 0.8085], ["Ca", "4c", 0.3774, 0.25, 0.0625], ["Pd", "4c", 0.3054, 0.25, 0.4963], ["Pd", "4c", 0.4699, 0.25, 0.8141], ["Zn", "4c", 0.1285, 0.25, 0.3721]], "relaxed_in": "r²SCAN", "starting_structure": "a calculated one from the Alexandria database"}, "ground_state": {"method": "r²SCAN", "program": "our DFT code", "energy_above_hull_meV_per_atom": 33, "magnetic_order": "none"}, "notes_on_the_results": {"notes": ["Among the atoms of Zn, Vzz lies along 2 different directions.", "The gradient at Pd1 and Pd2 is what is left of large parts that cancel. In our repeats of gradients over 0.3 × 10²¹ V/m² that passed our other checks, our DFT code's and VASP's sizes differed by over a quarter at 3 of 36 sites of Pd and 12 of 55 of Pt.", "At Ca1, Ca2, Ca3, Pd1 and Pd2, a coarser mesh of k-points may change the gradient by up to a quarter, or by 0.04 × 10²¹ V/m² where it is small."]}, "run_times": {"this_property": ["Our DFT code, r²SCAN single point with electric field gradients, 2 runs (24 atoms): 66 s (144 k-points) and 87 s (320 k-points) on 16 vCPUs (Intel Xeon)."]}}